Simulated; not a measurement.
{"material": "amorphous Ta₀.₇La₀.₃O₂.₂ on monolayer WSe₂", "family": "amorphous insulators on monolayer channels", "design": {"channel": "WSe2", "host": "Ta", "guest": "La", "share": 0.3, "nitrogen": 0}, "what": "one periodic stack of amorphous Ta₀.₇La₀.₃O₂.₂ and monolayer WSe₂, with two interfaces", "formula": "La11Ta25W12H8O83Se24", "method": "A stack is periodic, with one perfect trigonal prismatic sheet of 12 formula units between the two faces of a film of the insulator. The film was melted and quenched alone by the learned potential PET-MAD, with every mass set to 25 u, and four hydrogens on each face, which extra anions balance (two H₂O in an oxide). Restraints kept it within 21 Å, the anions apart, and each hydrogen on an anion near its face. That potential, with D3's dispersion, laid the sheet on the film and set the stack's height. Then r²SCAN+rVV10 relaxed its atoms for up to about eight steps at Γ, and r²SCAN at one other k-point lined up the sheet and the film's middle by the potentials at their atoms. The insulator's edges are medians over 6 cells of the glass alone, which PET-MAD quenched and r²SCAN relaxed. They are from PBE0 with 1/ε∞ of exact exchange, in one snapshot of PET-MAD's zero-point and 300 K vibrations. The sheet is cut from the 2H crystal, as r²SCAN+rVV10 relaxes that. Its edges are the free sheet's in HSE06, each moved as spin–orbit coupling moves r²SCAN's. The code is our DFT code, but for the crystal, the spin–orbit shifts and the glass's ε∞, which are VASP's.", "check_against_measurements": {"summary": "This method failed its check, against 20 barriers for holes by photoemission on MoS₂ and WS₂ of one or more layers. A change of insulator was 1.31 eV off (root mean square), where 0.5 was allowed and predicting no change gives 1.28. The values were 1.0 eV off, and the worst, one each of TiO₂ and ZnO, 2.5 eV. Three changes of channel on silica were 0.95 eV off, against 0.57. Six conduction edges by internal photoemission were from 0.4 eV too low to 1.4 eV too high. These figures are from before hydrogen was tethered to the anions in the melt. The channel's gap, which the barrier for electrons subtracts, is unchecked, as are the density, the permittivity and the bonds.", "properties": {}}, "caveats": ["The barriers rest on the dipoles of the film's faces, which the potential and the assumed amount of hydrogen set, and the standard errors leave that out. The potential feels no long-range field, and nothing keeps a film unpolarised. So a stack's barriers are for the film's middle, between faces whose own can differ by 2 eV. An insulator that is grown on a sheet may meet it quite differently, and its screening of the sheet's gap isn't included.", "A stack has a gap if r²SCAN gives it over 0.3 eV at its one k-point. The others are averaged in, and the mean is unsound if they are the majority.", "By our own rule, a cell is partly crystallised if its cations' strongest Bragg peak is over half a perfect crystal's. Glassy ones have 0.15 to 0.4 of it, and some lie between.", "The hybrid's gaps of these glasses can miss those of real films by about 2 eV either way. Silica's is 9.9 eV against a measured 8.9 (Afanas'ev and Stesmans, 2000).", "The quick quench leaves defects in some films, such as molecules of water, or silicon with under four anions."], "this_stack": {"electron_barrier_ev": 0.927, "hole_barrier_ev": 3.038, "r2scan_gap_at_one_k_point_ev": 2.288}, "mean_of_all_stacks": {"electron_barrier_ev": 1.087, "hole_barrier_ev": 2.877, "percent_with_a_gap": 100.0}, "partly_crystallised": false, "strongest_bragg_peak_of_the_cations": 0.261, "closest_pair_across_without_hydrogen": {"atoms": "Se–O", "angstrom": 2.99}, "hydrogens_on_no_anion": 0, "oxygens_with_two_or_more_hydrogens": 1, "quench_ps": 14.1, "structure_from_learned_potential": {"lattice_angstrom": [[11.424, 0.0, 0.0], [-5.712, 9.894, 0.0], [0.0, 0.0, 26.816]], "sites_fractional": [["W", 0.1629, 0.6762, 0.0641], ["Se", 0.8286, 0.3426, 0.0013], ["Se", 0.8303, 0.3426, 0.1256], ["W", 0.3301, 0.0099, 0.0645], ["Se", 0.9962, 0.6758, 0.0022], ["Se", 0.9958, 0.6753, 0.1261], ["W", 0.1626, 0.1758, 0.0634], ["Se", 0.8292, 0.8412, 0.002], ["Se", 0.8302, 0.8437, 0.1264], ["W", 0.3297, 0.5088, 0.0643], ["Se", 0.996, 0.1755, 0.0011], ["Se", 0.9945, 0.1772, 0.124], ["W", 0.4968, 0.843, 0.0645], ["Se", 0.1648, 0.5107, 0.0018], ["Se", 0.162, 0.5087, 0.1254], ["W", 0.4967, 0.3424, 0.0643], ["Se", 0.163, 0.0087, 0.0021], ["Se", 0.1625, 0.0094, 0.1257], ["W", 0.6643, 0.6755, 0.0649], ["Se", 0.3303, 0.3426, 0.0021], ["Se", 0.3286, 0.3419, 0.1259], ["W", 0.8286, 0.0084, 0.0634], ["Se", 0.4982, 0.6757, 0.0034], ["Se", 0.4961, 0.6755, 0.1264], ["W", 0.6629, 0.1758, 0.0638], ["Se", 0.3302, 0.8435, 0.0029], ["Se", 0.3295, 0.8423, 0.1264], ["W", 0.829, 0.5088, 0.064], ["Se", 0.4959, 0.1757, 0.0021], ["Se", 0.4973, 0.1762, 0.1263], ["W", 0.9955, 0.8421, 0.0642], ["Se", 0.6628, 0.5091, 0.0022], ["Se", 0.6632, 0.5083, 0.1267], ["W", 0.9958, 0.3435, 0.0628], ["Se", 0.6616, 0.008, 0.0017], ["Se", 0.6636, 0.0097, 0.1261], ["O", 0.3482, 0.4, 0.5033], ["O", 0.2934, 0.0039, 0.6289], ["O", 0.9986, 0.6614, 0.6036], ["Ta", 0.007, 0.2401, 0.6169], ["O", 0.9923, 0.5681, 0.7654], ["Ta", 0.4012, 0.7517, 0.8354], ["O", 0.0064, 0.3337, 0.7764], ["La", 0.3867, 0.0177, 0.4416], ["Ta", 0.4726, 0.1032, 0.5932], ["O", 0.2183, 0.8406, 0.7084], ["O", 0.6708, 0.2504, 0.798], ["Ta", 0.6903, 0.342, 0.4392], ["O", 0.4597, 0.4851, 0.6167], ["O", 0.7038, 0.5127, 0.6141], ["O", 0.656, 0.2085, 0.3162], ["Ta", 0.8062, 0.8962, 0.5525], ["Ta", 0.7518, 0.2589, 0.6436], ["La", 0.7512, 0.4647, 0.7584], ["Ta", 0.1167, 0.4501, 0.2961], ["La", 0.6618, 0.9184, 0.667], ["O", 0.2593, 0.7771, 0.4831], ["O", 0.5089, 0.8378, 0.4734], ["Ta", 0.5069, 0.3799, 0.6578], ["Ta", 0.016, 0.2989, 0.3949], ["O", 0.0502, 0.7022, 0.4145], ["Ta", 0.8167, 0.3947, 0.3142], ["O", 0.1169, 0.3751, 0.2382], ["O", 0.4977, 0.2293, 0.3875], ["La", 0.3783, 0.3619, 0.4169], ["O", 0.0748, 0.9434, 0.3808], ["O", 0.7563, 0.8433, 0.7295], ["O", 0.7081, 0.621, 0.7931], ["O", 0.8672, 0.4006, 0.6899], ["O", 0.916, 0.2877, 0.3234], ["O", 0.0799, 0.3498, 0.6731], ["O", 0.9707, 0.9247, 0.5343], ["O", 0.87, 0.6893, 0.3352], ["O", 0.1373, 0.6121, 0.6705], ["O", 0.431, 0.9926, 0.5368], ["O", 0.098, 0.492, 0.4871], ["O", 0.3286, 0.607, 0.5375], ["O", 0.587, 0.004, 0.7367], ["La", 0.5671, 0.4821, 0.5417], ["O", 0.2659, 0.1325, 0.4485], ["Ta", 0.2051, 0.8949, 0.7719], ["O", 0.5088, 0.6993, 0.6941], ["O", 0.5811, 0.4111, 0.4602], ["O", 0.0915, 0.2889, 0.8629], ["O", 0.8358, 0.0541, 0.5861], ["Ta", 0.1763, 0.0557, 0.6681], ["O", 0.0992, 0.1496, 0.2241], ["O", 0.5207, 0.7198, 0.7986], ["O", 0.7361, 0.8644, 0.3973], ["O", 0.6064, 0.1633, 0.4636], ["O", 0.0482, 0.8655, 0.6489], ["O", 0.904, 0.3256, 0.5948], ["O", 0.7761, 0.7887, 0.6137], ["O", 0.2761, 0.5574, 0.8428], ["La", 0.043, 0.0501, 0.4582], ["Ta", 0.18, 0.3968, 0.8049], ["Ta", 0.3776, 0.7717, 0.3452], ["O", 0.1397, 0.3081, 0.4456], ["O", 0.1553, 0.0248, 0.7359], ["O", 0.1645, 0.3391, 0.3399], ["O", 0.4814, 0.9491, 0.374], ["O", 0.9889, 0.5199, 0.2863], ["O", 0.0501, 0.8388, 0.8108], ["Ta", 0.0411, 0.4711, 0.7256], ["O", 0.1857, 0.39, 0.5906], ["Ta", 0.8543, 0.68, 0.6343], ["Ta", 0.4085, 0.7952, 0.5387], ["O", 0.8444, 0.9643, 0.2959], ["Ta", 0.0509, 0.7895, 0.3501], ["O", 0.6868, 0.7192, 0.5117], ["Ta", 0.1621, 0.7727, 0.64], ["Ta", 0.5181, 0.2816, 0.3199], ["O", 0.2296, 0.5203, 0.7443], ["O", 0.8435, 0.6504, 0.6993], ["Ta", 0.6208, 0.681, 0.7496], ["O", 0.0771, 0.4893, 0.3838], ["O", 0.6152, 0.2978, 0.6758], ["La", 0.3136, 0.5533, 0.6553], ["O", 0.2745, 0.7899, 0.8045], ["Ta", 0.1934, 0.407, 0.5195], ["O", 0.5702, 0.0652, 0.6414], ["O", 0.5605, 0.4966, 0.7135], ["O", 0.5053, 0.436, 0.3384], ["O", 0.0895, 0.8894, 0.2836], ["O", 0.4578, 0.2611, 0.5892], ["O", 0.3324, 0.2389, 0.6768], ["Ta", 0.1547, 0.6302, 0.4392], ["La", 0.7199, 0.0418, 0.3492], ["O", 0.6866, 0.4199, 0.28], ["O", 0.0661, 0.1128, 0.6388], ["La", 0.8011, 0.1988, 0.5157], ["O", 0.3713, 0.0543, 0.7867], ["Ta", 0.6338, 0.7861, 0.4547], ["O", 0.6632, 0.2335, 0.5755], ["O", 0.7839, 0.9705, 0.4889], ["O", 0.5296, 0.9491, 0.8415], ["O", 0.5449, 0.7988, 0.3193], ["O", 0.2833, 0.3179, 0.7858], ["O", 0.28, 0.6157, 0.2989], ["O", 0.8298, 0.1583, 0.6663], ["O", 0.5434, 0.621, 0.42], ["O", 0.4115, 0.7532, 0.9065], ["La", 0.0957, 0.1004, 0.3118], ["O", 0.5682, 0.8419, 0.5719], ["Ta", 0.5482, 0.0717, 0.7904], ["O", 0.2274, 0.8038, 0.3363], ["O", 0.3039, 0.7805, 0.6007], ["O", 0.0322, 0.231, 0.5327], ["O", 0.3492, 0.1721, 0.2957], ["O", 0.9679, 0.1143, 0.3813], ["O", 0.8123, 0.4107, 0.4883], ["O", 0.3211, 0.6715, 0.4045], ["O", 0.844, 0.2385, 0.4225], ["La", 0.6605, 0.6766, 0.338], ["O", 0.787, 0.4365, 0.3781], ["H", 0.1415, 0.1321, 0.1961], ["H", 0.828, 0.9534, 0.2605], ["H", 0.1757, 0.9112, 0.2695], ["H", 0.111, 0.2442, 0.222], ["H", 0.9552, 0.8035, 0.8042], ["H", 0.2608, 0.232, 0.7711], ["H", 0.3557, 0.6655, 0.9214], ["H", 0.9957, 0.2331, 0.867]]}, "structure_after_r2scan": {"lattice_angstrom": [[11.424, 0.0, 0.0], [-5.712, 9.894, 0.0], [0.0, 0.0, 26.816]], "sites_fractional": [["W", 0.1511, 0.7014, 0.0742], ["Se", 0.8168, 0.3671, 0.0123], ["Se", 0.8182, 0.3671, 0.1373], ["W", 0.3185, 0.0336, 0.0746], ["Se", 0.9832, 0.6997, 0.0122], ["Se", 0.9844, 0.7002, 0.137], ["W", 0.15, 0.2004, 0.0749], ["Se", 0.8163, 0.8657, 0.0124], ["Se", 0.8182, 0.868, 0.1373], ["W", 0.3172, 0.5339, 0.0751], ["Se", 0.984, 0.2003, 0.0121], ["Se", 0.9818, 0.201, 0.1358], ["W", 0.4838, 0.8667, 0.0749], ["Se", 0.152, 0.5347, 0.0121], ["Se", 0.1503, 0.5355, 0.1365], ["W", 0.4841, 0.3668, 0.0753], ["Se", 0.1507, 0.0336, 0.0126], ["Se", 0.1507, 0.0314, 0.1359], ["W", 0.651, 0.7, 0.0755], ["Se", 0.3175, 0.367, 0.0129], ["Se", 0.3174, 0.3674, 0.1372], ["W", 0.8168, 0.0331, 0.0743], ["Se", 0.4851, 0.6999, 0.0133], ["Se", 0.4838, 0.7003, 0.1376], ["W", 0.651, 0.2005, 0.0749], ["Se", 0.3185, 0.8678, 0.0121], ["Se", 0.3172, 0.8667, 0.1371], ["W", 0.8173, 0.5334, 0.075], ["Se", 0.4847, 0.2011, 0.0126], ["Se", 0.4841, 0.1998, 0.1374], ["W", 0.9829, 0.8658, 0.0745], ["Se", 0.6503, 0.5334, 0.013], ["Se", 0.6511, 0.5332, 0.1377], ["W", 0.9842, 0.3681, 0.0742], ["Se", 0.6499, 0.0333, 0.0124], ["Se", 0.6508, 0.0335, 0.137], ["O", 0.346, 0.3841, 0.5013], ["O", 0.2929, 0.9913, 0.6226], ["O", 0.9969, 0.6498, 0.5996], ["Ta", 0.0122, 0.236, 0.6133], ["O", 0.9919, 0.5598, 0.7624], ["Ta", 0.396, 0.745, 0.8342], ["O", 0.0177, 0.3318, 0.7729], ["La", 0.3886, 0.0034, 0.4334], ["Ta", 0.4747, 0.0949, 0.5892], ["O", 0.2195, 0.8388, 0.7027], ["O", 0.6678, 0.239, 0.7938], ["Ta", 0.6917, 0.3253, 0.4363], ["O", 0.454, 0.472, 0.6135], ["O", 0.7017, 0.507, 0.6105], ["O", 0.6599, 0.2065, 0.3095], ["Ta", 0.8149, 0.8913, 0.5507], ["Ta", 0.7541, 0.2493, 0.6399], ["La", 0.7496, 0.4542, 0.7538], ["Ta", 0.1126, 0.4528, 0.2905], ["La", 0.6654, 0.911, 0.665], ["O", 0.2698, 0.7738, 0.4769], ["O", 0.518, 0.8302, 0.4688], ["Ta", 0.5096, 0.3719, 0.6538], ["Ta", 0.0253, 0.3024, 0.3893], ["O", 0.0169, 0.6702, 0.4232], ["Ta", 0.815, 0.3952, 0.3102], ["O", 0.1224, 0.3871, 0.2316], ["O", 0.5024, 0.2196, 0.3826], ["La", 0.3845, 0.352, 0.4146], ["O", 0.034, 0.9132, 0.3868], ["O", 0.7503, 0.8313, 0.7292], ["O", 0.7012, 0.606, 0.7895], ["O", 0.8714, 0.3911, 0.6868], ["O", 0.9179, 0.2904, 0.3188], ["O", 0.0845, 0.3445, 0.6694], ["O", 0.9814, 0.9247, 0.5339], ["O", 0.876, 0.6645, 0.3312], ["O", 0.138, 0.6084, 0.6679], ["O", 0.437, 0.9859, 0.5323], ["O", 0.1098, 0.492, 0.4783], ["O", 0.3376, 0.6009, 0.5318], ["O", 0.5821, 0.9916, 0.7333], ["La", 0.5667, 0.48, 0.5376], ["O", 0.2646, 0.1177, 0.4373], ["Ta", 0.2033, 0.8887, 0.7669], ["O", 0.5085, 0.6903, 0.6907], ["O", 0.5758, 0.3831, 0.4613], ["O", 0.1157, 0.2622, 0.8498], ["O", 0.8418, 0.0505, 0.5828], ["Ta", 0.1789, 0.0461, 0.6639], ["O", 0.1132, 0.1655, 0.2282], ["O", 0.514, 0.7065, 0.7982], ["O", 0.7386, 0.8582, 0.3925], ["O", 0.6123, 0.1433, 0.4561], ["O", 0.0483, 0.8573, 0.6428], ["O", 0.9074, 0.3188, 0.5917], ["O", 0.78, 0.7854, 0.6124], ["O", 0.267, 0.5495, 0.8404], ["La", 0.0486, 0.0548, 0.4584], ["Ta", 0.1955, 0.397, 0.7989], ["Ta", 0.3861, 0.7508, 0.3454], ["O", 0.1504, 0.3087, 0.4392], ["O", 0.1473, 0.0126, 0.7313], ["O", 0.1617, 0.3372, 0.3318], ["O", 0.49, 0.9376, 0.3641], ["O", 0.9803, 0.5122, 0.2771], ["O", 0.0526, 0.8328, 0.8085], ["Ta", 0.044, 0.4655, 0.7224], ["O", 0.1815, 0.3885, 0.5849], ["Ta", 0.856, 0.6726, 0.631], ["Ta", 0.4147, 0.7897, 0.5335], ["O", 0.858, 0.9715, 0.2889], ["Ta", 0.0413, 0.7699, 0.361], ["O", 0.6978, 0.7163, 0.5106], ["Ta", 0.1624, 0.765, 0.6343], ["Ta", 0.5168, 0.2704, 0.3151], ["O", 0.2356, 0.5188, 0.7389], ["O", 0.8494, 0.6445, 0.696], ["Ta", 0.6126, 0.6691, 0.7481], ["O", 0.0796, 0.4915, 0.3759], ["O", 0.6223, 0.2948, 0.6722], ["La", 0.3145, 0.5531, 0.6488], ["O", 0.2767, 0.7842, 0.7988], ["Ta", 0.1962, 0.4037, 0.5133], ["O", 0.5721, 0.0591, 0.6387], ["O", 0.5627, 0.4893, 0.7089], ["O", 0.4963, 0.4205, 0.3353], ["O", 0.1223, 0.879, 0.2979], ["O", 0.4622, 0.2533, 0.5853], ["O", 0.3414, 0.2228, 0.6746], ["Ta", 0.1609, 0.6336, 0.4313], ["La", 0.732, 0.0404, 0.3446], ["O", 0.6802, 0.418, 0.2774], ["O", 0.0778, 0.112, 0.6333], ["La", 0.8022, 0.1855, 0.5125], ["O", 0.369, 0.0478, 0.7822], ["Ta", 0.6458, 0.7812, 0.4515], ["O", 0.6668, 0.224, 0.5722], ["O", 0.793, 0.963, 0.4855], ["O", 0.5276, 0.9409, 0.8387], ["O", 0.5412, 0.7601, 0.3186], ["O", 0.3229, 0.3466, 0.7776], ["O", 0.2638, 0.6337, 0.2945], ["O", 0.8333, 0.1503, 0.6635], ["O", 0.5651, 0.608, 0.4214], ["O", 0.3918, 0.7479, 0.9054], ["La", 0.0982, 0.0833, 0.3114], ["O", 0.5726, 0.8384, 0.5685], ["Ta", 0.5441, 0.0604, 0.7869], ["O", 0.2248, 0.7836, 0.3694], ["O", 0.3019, 0.7666, 0.5946], ["O", 0.0349, 0.2256, 0.5254], ["O", 0.349, 0.1586, 0.2904], ["O", 0.9766, 0.1162, 0.3763], ["O", 0.813, 0.3918, 0.4857], ["O", 0.3351, 0.643, 0.4018], ["O", 0.8523, 0.2351, 0.4171], ["La", 0.6669, 0.654, 0.3374], ["O", 0.7831, 0.4263, 0.3758], ["H", 0.1947, 0.1879, 0.2095], ["H", 0.8484, 0.9667, 0.253], ["H", 0.2112, 0.9078, 0.285], ["H", 0.1067, 0.2529, 0.2275], ["H", 0.9573, 0.7899, 0.8006], ["H", 0.3078, 0.259, 0.7674], ["H", 0.334, 0.6622, 0.9214], ["H", 0.0231, 0.1948, 0.8553]]}, "definitions": "The barrier for holes is the channel's valence edge less the insulator's, and that for electrons is the insulator's conduction edge less the channel's. By our own rule, the glass's valence edge passes over one filled level for every 20 anions, which in oxides usually puts it 0.2 to 0.7 eV under the highest, and with nitrogen can put it further. Its conduction edge passes over up to as many empty levels that are spread over fewer than ten atoms.", "run_times": ["r²SCAN and HSE06 on the channel in our DFT code, 2 runs (3 to 12 atoms): 24 to 45 s each on 16 vCPUs (AMD EPYC, Intel Xeon).", "melt, quench and vibrations of the glass with PET-MAD, 6 runs (96 atoms): 793 to 2,011 s each on 4 vCPUs (AMD EPYC, Intel Xeon).", "r²SCAN relaxation of the glass in our DFT code, 6 runs (96 atoms): 142 to 574 s each on 16 vCPUs (AMD EPYC, Intel Xeon).", "levels of the glass in our DFT code, once with HSE06 and twice with dielectric-dependent PBE0, 6 runs (96 atoms): 222 to 411 s each on 16 vCPUs (AMD EPYC, Intel Xeon).", "melt and quench of the film with PET-MAD, 16 runs (127 atoms): 1,519 to 6,025 s each on 4 vCPUs (AMD EPYC).", "relaxation of the sheet on the film with PET-MAD and D3, 16 runs (163 atoms): 320 to 909 s each on 4 vCPUs (AMD EPYC).", "r²SCAN+rVV10 relaxation of the stack in our DFT code, 16 runs (163 atoms): 74 to 170 s each on 16 vCPUs (AMD EPYC, Intel Xeon)."]}